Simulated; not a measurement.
{"formula": "Na3Tl(NO3)4", "space_group": "R32", "property": "band gap", "method": {"name": "HSE06, without phonons or spin–orbit coupling, but for the values that name the coupling", "program": "dft", "known_error": "In our tests on crystals other than halides to which it gave 4 to 6 eV, HSE06 missed 14 measured band gaps by 0.4 eV on average, nearly always too narrow, and 28 edges of absorption by as much, either way."}, "notes": ["The nitrate ion also absorbs light near 4.1 eV, by an excitation within the ion, which a band gap leaves out (in water at 303 nm: Holliman et al., 2017, Sci. Rep. 7, 11105).", "The change that spin–orbit coupling makes to the gap is from HSE06 made self-consistent with it.", "Coordinates of k are in the reciprocal axes of the conventional cell."], "structure": {"cell": {"a": 10.423, "c": 8.771}, "sites": [["Na", "9d", 0.5347, 0, 0], ["Tl", "3a", 0, 0, 0], ["N", "3b", 0, 0, 0.5], ["N", "9e", 0.467, 0, 0.5], ["O", "9e", 0.5876, 0, 0.5], ["O", "9e", 0.8798, 0, 0.5], ["O", "18f", 0.0158, 0.2163, 0.8054]], "relaxed_in": "r²SCAN", "starting_structure": "a calculated one from the Alexandria database"}, "values": {"band_gap_eV": 4.83, "gap_type": "direct", "valence_top_at": "zone-boundary point k = (0.5, 0.5, 0)", "conduction_bottom_at": "zone-boundary point k = (0.5, 0.5, 0)", "least_direct_gap_eV": 4.83, "band_gap_with_spin_orbit_eV": 4.78, "gap_type_with_spin_orbit": "indirect, but nearly direct", "least_direct_gap_with_spin_orbit_eV": 4.79}, "ground_state": {"method": "r²SCAN", "program": "dft", "energy_above_hull_meV_per_atom": 17, "band_gap_eV": 3.56, "band_gap_with_spin_orbit_eV": 3.52, "magnetic_order": "none"}, "notes_on_the_results": {"notes": ["The valence bands are as high at the zone-boundary point k = (0.5, 0, 0.5), to within 0.01 eV."]}, "run_times": {"this_property": ["HSE06 single point with band energies, 2 runs (20 atoms, 3×3×3 k-mesh): 40 s (bands at 3 k-points) and 89 s (bands at 5 k-points) on 16 vCPUs (Intel Xeon).", "HSE06+SOC single point with band energies (20 atoms, 3×3×3 k-mesh, bands at 3 k-points): 3.9 min on 32 vCPUs (Intel Xeon).", "Together these used 2.6 vCPU-hours."]}}